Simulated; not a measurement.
{"material": "amorphous Ta₈₀Ti₂₀ oxide", "nominal_atomic_percent": {"O": 70.59, "Ta": 23.53, "Ti": 5.88}, "how_its_cells_were_made": "The learned potential PET-MAD-S 1.6 cooled 6 melts of about 102 atoms (starting temperature 4100 to 4500 K) at 91 to 99 K/ps, with its pressure corrected to DFT's, to 45% of their starting temperature, and then to 300 K in a few ps. VASP, in r²SCAN+rVV10 without spin, then relaxed each glass's atoms and volume at 0 K. Springs kept the hot anions from pairing. So fast a quench leaves more disorder than a real glass has, and the composition may really crystallise or unmix.", "cell": "Number 2 of 6. One cell's values scatter about the glass's.", "atoms_in_the_cell": {"O": 72, "Ta": 24, "Ti": 6}, "structure": {"method": "A learned potential's quench, last relaxed in r²SCAN+rVV10 by our DFT code.", "cubic_cell_side_angstrom": 11.522, "positions_angstrom": {"O": [[7.54, 0.46, 5.54], [1.15, 9.92, 3.57], [3.65, 6.42, 1.3], [1.37, 0.49, 1.75], [9.84, 5.11, 9.36], [11.14, 10.75, 8.68], [0.5, 1.25, 4.29], [6.79, 9.84, 6.7], [9.31, 5.53, 2.76], [8.48, 5.45, 11.44], [6.83, 2.24, 7.19], [1.56, 7.48, 5.66], [10.94, 6.5, 0.78], [11.25, 4.73, 5.94], [3.9, 8.7, 5.9], [3.77, 6.1, 6.09], [3.82, 6.33, 8.55], [0.58, 4.83, 10.39], [8.16, 5.19, 6.91], [5.79, 4.78, 8.22], [9.7, 8.33, 2.63], [8.33, 10.33, 3.71], [3.01, 10.78, 4.98], [3.3, 4.7, 4.09], [3.12, 1.76, 3.89], [2.61, 9.38, 0.51], [5.55, 9.62, 4.11], [4.95, 7.97, 10.22], [3.74, 2.86, 6.32], [10.67, 3.36, 3.75], [6.48, 11.43, 2.07], [7.97, 2.96, 10.2], [3.55, 11.02, 2.38], [2.74, 4.18, 8.17], [6.49, 0.79, 9.45], [2.31, 7.1, 10.58], [1.06, 9.9, 6.3], [7.43, 7.78, 4.83], [10.27, 7.18, 7.48], [8.77, 1.62, 3.0], [3.02, 7.74, 3.42], [3.32, 4.52, 10.69], [5.84, 7.38, 7.3], [10.1, 1.89, 8.76], [10.43, 7.24, 4.75], [7.64, 6.99, 9.15], [5.45, 2.87, 11.33], [10.19, 3.61, 0.95], [1.06, 2.71, 6.51], [9.81, 0.59, 10.82], [1.1, 2.18, 9.27], [0.78, 6.18, 3.19], [8.41, 11.49, 8.17], [7.46, 3.58, 1.58], [3.12, 1.79, 0.27], [1.28, 11.43, 10.74], [2.13, 0.39, 7.56], [4.84, 11.31, 7.3], [3.89, 1.83, 8.99], [2.16, 4.31, 1.68], [2.93, 9.05, 8.1], [4.67, 3.49, 2.33], [5.91, 5.49, 10.77], [1.35, 6.43, 7.88], [9.29, 2.82, 6.13], [5.65, 4.15, 5.53], [10.71, 0.74, 6.22], [7.92, 3.87, 4.23], [5.18, 8.69, 1.27], [5.92, 1.77, 4.05], [9.71, 9.52, 5.93], [4.36, 11.23, 11.21]], "Ta": [[7.13, 4.13, 11.36], [2.31, 2.29, 7.83], [9.09, 3.62, 2.7], [11.04, 2.6, 5.44], [3.56, 3.5, 0.75], [11.48, 6.5, 6.22], [4.45, 2.99, 4.19], [5.79, 6.58, 9.2], [2.58, 5.86, 2.86], [11.4, 0.73, 9.78], [4.35, 4.62, 7.04], [6.81, 0.3, 7.29], [2.1, 5.53, 9.61], [10.97, 10.59, 6.81], [7.57, 3.65, 6.07], [4.94, 1.28, 10.37], [5.93, 8.52, 5.84], [9.0, 8.7, 4.35], [7.45, 0.56, 3.65], [5.17, 10.14, 2.4], [3.7, 7.93, 0.15], [10.37, 5.05, 11.3], [3.19, 10.52, 6.91], [1.84, 0.27, 3.54]], "Ti": [[8.64, 1.32, 9.57], [2.55, 11.29, 0.5], [10.59, 6.73, 2.62], [8.97, 6.14, 8.26], [2.25, 8.91, 4.55], [2.91, 7.38, 7.21]]}}, "density": {"method": "The volume that VASP's r²SCAN+rVV10 gave after the learned potential's quench.", "known_error": "It was 4% from the measured density (root mean square) in 45 oxide glasses and dense films.", "g_per_cm3": 6.28}, "thermal_conductivity": {"method": "Calculated by the harmonic theory of Allen and Feldman, in r²SCAN+rVV10 without spin, by our plane-wave PAW DFT code. That relaxed the cell's atoms again at its volume, to 0.003 eV/Å, and found its force constants by perturbation theory, at 500 eV and Γ. They were interpolated to 4×4×4 wavevectors, with the long-ranged forces of the Born charges. A mode's diffusivity sums its couplings to the others by the heat flux, and we gave that sum's delta function a Gaussian's standard deviation of 1.1 meV, which is four spacings of the lower half of the modes. The modes have Bose–Einstein statistics, and the structure is frozen at every temperature. Anharmonicity, the long free paths of sound waves, any electrons' heat and a film's interfaces are left out.", "known_error": "It usually reads low, and it failed its check on films. For about 55 bulk oxide glasses at room temperature, it gave a median 0.8 of the measured value, and 0.65 to 1.1 for eight in ten. About a quarter of those were measured as diffusivities, which we multiplied by our own heat capacities. For 19 oxide and nitride films the median was 0.8 too, but that range was 0.5 to 1.6, and it predicted the changes between one laboratory's films no better than assuming none. In–Zn and In–Ga–Zn oxides read 0.45 to 0.75, and no oxide of Hf or Zr could be checked. Other temperatures are nearly unchecked, and the cold values can be much lower still, as Si₃N₄'s was at 100 K.", "at_300_k_w_per_m_k": 0.627, "along_x_y_and_z_at_300_k_w_per_m_k": [0.636, 0.636, 0.609], "by_temperature_w_per_m_k": {"100 K": 0.343, "150 K": 0.454, "200 K": 0.53, "250 K": 0.586, "300 K": 0.627, "400 K": 0.682, "500 K": 0.714, "600 K": 0.735}}, "dielectric_response": {"method": "Perturbation theory in r²SCAN+rVV10 by our DFT code, on a shifted 2×2×2 mesh, with the ions' part from the harmonic modes at Γ. One soft mode can dominate that part in a cell.", "known_error": "These weren't themselves checked against measurements. In 356 oxide cells both constants were a median 2% above those of a method in VASP, whose static constant erred by about 25% against measured oxides. That one was 1.6 to 1.8 times too high for five of nine films with much La or Zr, and only 0.4 to 0.6 of the four highest measured constants, those of Nb₂O₅, SrTa₂O₆, LaLuO₃ and a bismuth borate.", "electronic_dielectric_constant": 4.03, "static_dielectric_constant": 16.7, "mean_born_charges_e": {"O": -2.44, "Ta": 6.1, "Ti": 4.83}}, "run_times": ["r²SCAN+rVV10 relaxation, perturbation theory with a field and Allen–Feldman sums in our DFT code (102 atoms): 621 s on 16 vCPUs (AMD EPYC)."]}